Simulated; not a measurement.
{"property": "capture of carriers at a defect's level", "host": "β-Si₃N₄", "formula": "Si3N4", "space_group": "P6_3/m", "defect": "Pb on a site of Si", "symbol": "Pb_Si", "level": "(0/-1)", "series": ["Capture at the levels of Pb_Si in β-Si₃N₄", "Capture at the (0/-1) level of Pb_Si in β-Si₃N₄, alone and with a neighbouring defect", "Capture at the (0/-1) level of defects on a site of Si in β-Si₃N₄", "Capture at the (0/-1) level of Pb on a cation's site, in several hosts"], "method": "Every value is calculated by DFT, and not measured, in our plane-wave PAW DFT code. Each is under its method's name: the screened hybrid HSE06; DD-r²SCAN, which is r²SCAN with a share of 1/ε∞ = 0.248 of unscreened exact exchange; the middle-range hybrid HISS; or plain r²SCAN, whose gap is too narrow. The cell has 168 sites, on r²SCAN's lattice, with one mean-value k-point and smooth cutoffs centred on 480 eV (HSE06 and HISS) and 510 eV (DD-r²SCAN and r²SCAN). Each charge's start came from a search of many sites, shapes and spins in r²SCAN and HSE06. HSE06 relaxed those starts. To find two states that a downhill path joins, one charge's structure is then given the other charge and relaxed. Each method relaxed both states at those spins, and followed each along the line through the minima, with closed shells kept unpolarised. Lower electronic states were searched for at both minima's structures, and not at the other points. The points take a looser SCF tolerance than the default, which moved a test's energy by under 0.2 meV. Where the carrier leaves its orbital on the defect, the difference of the two curves is extended as a straight line. Levels have Kumagai and Oba's correction (Phys. Rev. B 89, 195205), and count from that method's own band edges. The ions beyond the cell are added, as a second vibration that a point charge displaces, to the relaxation energies, Huang–Rhys factors, light, barriers and cross-sections. Cross-sections follow Alkauskas, Yan and Van de Walle (Phys. Rev. B 90, 075202), on each method's anharmonic curves. All take HSE06's electron–phonon coupling with the bands within 26 meV of the edge, uncorrected for the cell's charge, and a point charge's Sommerfeld factor at HSE06's harmonic mean mass. That analysis is by our own code. There is no spin–orbit coupling, dispersion term, vibrational entropy or narrowing of the gap by vibrations.", "lab_check": {"result": "This kind missed most of the marks that were set before it was compared with measurements. Only its levels passed. The figures are HSE06's, mostly for Si, Ge and GaN, and no gate oxide or silicon nitride was checked.", "levels": "Passed in HSE06 and DD-r²SCAN, and missed in the other two. 55 of 57 were found, and missed by 0.13 eV on average (10% of the gap), and by up to 0.67. DD-r²SCAN's missed by 0.13, HISS's by 0.18 and r²SCAN's by 0.28. Differences within a host missed by 0.14 eV, which is 90% of their mean size, though those over 0.2 eV had the right sign in 93% of pairs. The only three in oxides (Ga₂O₃ and ZnO) were all about 0.4 eV too shallow (34 to 71% of their depth). HSE06's gaps of GaN and AlN are 8% too narrow, and the other hybrids' 5 to 16% too wide. Oxides' gaps may be further off.", "relaxation_energies": "Missed. 20 were too large by 0.17 eV on average (53% of the measured mean), as an offset and not a factor, and the other hybrids' were larger still. In GaN about 0.07 eV of that comes from how the measured ones are defined. Changes within a host were good to 28%, and those over 0.1 eV had the right sign in 96% of pairs. Ten phonon energies were 37% too low, largely as they leave out the ions beyond the cell.", "light": "Missed. All 16 energies were too low, by 0.45 eV on average (17%; DD-r²SCAN's missed by 12% and HISS's by 11%) and by up to 1.3 in ZnO, though changes over 0.2 eV within a host all had the right sign. Ten widths in GaN were within 11% on average, but their order was unreliable.", "cross_sections": "Missed badly. 30 of 44 got a value. The 16 that release under three times their relaxation energy were off by a median factor of 10, and by up to 10⁵. The other 14 were off by a median factor of about 6,000, and by up to 10¹⁰ or more, nearly all too low, as were all 7 at attractive centres.", "barriers": "Missed. The cross-sections' own had a value for only 11, which missed by 0.02 eV on average, or as much as their size. Of the 16 classical barriers on the curves, 8 were under 0.1 eV, and the rest were 0.12 to 2.3 eV. So a high barrier or a small cross-section here doesn't show that the real capture is slow."}, "known_error": "A random sample, of 69 levels of 25 defects, was repeated in HSE06 in a cell about twice as large, at one k-point. In gaps over 2 eV the levels moved by 0.3% of the gap on average, the relaxation energies by 1.5% of their mean and the barriers by 5% of theirs. In narrower gaps those were 1.3%, 7% and 27%, the last mostly in a few cases. Cross-sections typically moved under twofold, but at worst by over 10⁵ (in Ge). By the later, fuller set of those repeats, about one in nine distances between the minima, and one in seven Huang–Rhys factors, moved by 10% or more. Searching 26 crossings in all coordinates changed their barriers by about 20% of their mean, and lowered 5 by over 0.1 eV. In a small cell, VASP's HSE06 repeated 172 sums of the two relaxation energies to 0.3% of their mean in the wider gaps, and to 0.5% in the narrower. In one more it ended in another electronic state, and was 55% higher. A barrier that rests on an extended curve is rough. Searching 47 defects again, with three times the random moves, found a state that was over 0.1 eV lower at 5 of their 154 stable charges (3%), all in oxides.", "definitions": "Q is the mass-weighted distance along the straight line from the higher charge's minimum (x = 0) to the lower's (x = 1). A charge's relaxation energy is its energy at the other's structure above its own minimum. Its phonon energy is from the cell's curvature along Q about that minimum, and its Huang–Rhys factor counts the phonons in its relaxation. A barrier on the curves is the least classical energy at which the two states meet, with the carrier at its band's edge. Tunnelling or a crossing off the line can make a real activation energy far lower, and a repulsive centre's field adds to it. Marcus's is (released − λ)²/4λ, for the mean relaxation energy λ, where the two are within twofold. A capture is inverted if it releases more than the final charge's relaxation energy. Light's energies are vertical ones, between the level and that band's edge. They're given where they lie in the gap and both charges keep the carrier on the defect, and don't show that it glows. A width is at half height, for a Gaussian. It takes one vibration along the line for all those in the cell, and so is narrower than they would give wherever soft and stiff ones both take part. A cross-section is for direct capture by many phonons alone, into one final structure, and is the coefficient over √(3kT/m), with the density-of-states mass. It leaves out capture through excited or hydrogen-like states, other vibrations, Auger capture and light, so a real one can be far larger. The carrier is taken to be in its band, though many oxides trap holes by themselves. A host's atom between the sites, with an empty site beside it, has sometimes just swung aside by about 1 Å, with its bonds whole. A small v is a vacancy.", "notes_with_values_in_HSE06_unless_they_name_another_method": ["Some of these results are doubtful; see the notes after them."], "band_gap_eV": {"HSE06": 5.77, "DD-r²SCAN": 6.95, "HISS": 6.62, "r²SCAN": 4.99}, "level_above_valence_band_eV": {"HSE06": 4.01, "DD-r²SCAN": 4.55, "HISS": 4.66, "r²SCAN": 3.24}, "distance_between_the_minima_u½Å": {"HSE06": 1.74, "DD-r²SCAN": 1.68, "HISS": 1.61, "r²SCAN": 1.73}, "longest_move_of_an_atom_Å": {"HSE06": 0.18, "DD-r²SCAN": 0.17, "HISS": 0.17, "r²SCAN": 0.17}, "part_of_each_relaxation_energy_from_ions_beyond_the_cell_eV": 0.21, "states": [{"charge": 0, "net_spin_μB": 0, "structure_in_HSE06": "One Pb lies on a 4-fold site of Si, with 4 N at 2.03 to 2.05 Å.", "relaxation_energy_eV": {"HSE06": 1.01, "DD-r²SCAN": 1.04, "HISS": 1.1, "r²SCAN": 0.94}, "phonon_energy_meV": {"HSE06": 49, "DD-r²SCAN": 52, "HISS": 56, "r²SCAN": 47}, "Huang_Rhys_factor": {"HSE06": 18.0, "DD-r²SCAN": 18.0, "HISS": 17.0, "r²SCAN": 17.0}}, {"charge": -1, "net_spin_μB": 1, "structure_in_HSE06": "One Pb lies on a 4-fold site of Si, with 4 N at 2.13 to 2.15 Å.", "relaxation_energy_eV": {"HSE06": 0.95, "DD-r²SCAN": 1.0, "HISS": 1.05, "r²SCAN": 0.9}, "phonon_energy_meV": {"HSE06": 44, "DD-r²SCAN": 47, "HISS": 51, "r²SCAN": 43}, "Huang_Rhys_factor": {"HSE06": 18.0, "DD-r²SCAN": 18.0, "HISS": 18.0, "r²SCAN": 18.0}}], "electron_capture": {"reaction": "Pb_Si(0) + e⁻ → Pb_Si(-1)", "centre": "neutral", "energy_released_eV": {"HSE06": 1.76, "DD-r²SCAN": 2.4, "HISS": 1.96, "r²SCAN": 1.75}, "Marcus's_barrier_eV": {"HSE06": 0.15, "DD-r²SCAN": 0.46, "HISS": 0.19, "r²SCAN": 0.19}, "emitted_light_eV": {"HSE06": 0.81, "DD-r²SCAN": 1.39, "HISS": 0.92, "r²SCAN": 0.85}, "its_width_at_0_K_eV": {"HSE06": 0.57, "DD-r²SCAN": 0.6, "HISS": 0.62, "r²SCAN": 0.56}, "absorbed_light_that_frees_the_carrier_eV": {"HSE06": 2.77, "DD-r²SCAN": 3.44, "HISS": 3.06, "r²SCAN": 2.69}, "direct_multiphonon_cross_section_at_300_K_cm²": {"HSE06": 5.7e-18, "DD-r²SCAN": 2e-20, "HISS": 2.8e-18, "r²SCAN": 3.5e-18}, "its_range_among_the_hybrids_in_decades": 2.5, "in_HSE06": {"coupling_eV_per_u½Å": 0.006, "coupling_taken_at": "Pb_Si(-1)", "Sommerfeld_factor_at_300_K": 1.0, "coefficient_at_300_K_cm³_per_s": 7.9e-11, "cross_section_cm²": {"150 K": 5.5e-18, "450 K": 7.4e-18}, "its_activation_energy_near_300_K_eV": 0.01}}, "hole_capture": {"reaction": "Pb_Si(-1) + h⁺ → Pb_Si(0)", "centre": "attractive", "energy_released_eV": {"HSE06": 4.01, "DD-r²SCAN": 4.55, "HISS": 4.66, "r²SCAN": 3.24}, "barrier_on_the_curves_eV": {"HSE06": "over 2.5", "DD-r²SCAN": "over 2.5", "HISS": "over 2.5"}, "Marcus's_barrier_eV": {"HSE06": 2.33, "DD-r²SCAN": "over 2.5", "HISS": "over 2.5", "r²SCAN": 1.46}, "emitted_light_eV": {"HSE06": 3.0, "DD-r²SCAN": 3.51, "HISS": 3.56, "r²SCAN": 2.3}, "its_width_at_0_K_eV": {"HSE06": 0.59, "DD-r²SCAN": 0.61, "HISS": 0.63, "r²SCAN": 0.57}, "absorbed_light_that_frees_the_carrier_eV": {"HSE06": 4.96, "DD-r²SCAN": 5.56, "HISS": 5.71, "r²SCAN": 4.14}, "doubts_on_the_cross_section": "In HSE06 the capture releases over three times its relaxation energy, where one vibration gives far too little, and other routes usually take over. An attractive centre often captures much faster through its hydrogen-like states.", "direct_multiphonon_cross_section_at_300_K_cm²": {"HSE06": "under 1e-24", "DD-r²SCAN": "under 1e-24", "HISS": "under 1e-24", "r²SCAN": 6.8e-24}, "in_HSE06": {"coupling_eV_per_u½Å": 0.014, "coupling_taken_at": "Pb_Si(0)", "Sommerfeld_factor_at_300_K": 21.0}}, "agreement_between_methods": {"the_level_lies": {"in the gap's upper half": "HSE06, DD-r²SCAN, HISS and r²SCAN"}, "the_lower_barrier_on_the_curves_is": {"the electron's": "HSE06, DD-r²SCAN, HISS and r²SCAN"}, "the_electron's_capture_is": {"inverted": "HSE06, DD-r²SCAN, HISS and r²SCAN"}, "the_hole's_capture_is": {"inverted": "HSE06, DD-r²SCAN, HISS and r²SCAN"}, "range_of_λ_among_the_hybrids_as_percent_of_its_mean": 9}, "atoms_in_HSE06": {"orbital_that_takes_the_carrier": "By Löwdin's projections at x = 0.5 and one k-point, which can make like atoms differ, it has 39% on Pb1 (mostly s), 14% on N2 (mostly p), 14% on N1 (mostly p), 9% on N3 (mostly p) and 8% on N4 (mostly p), and 1% on the half of the atoms that is furthest from the defect.", "bonds_and_near_distances_that_change_most_Å_from_0_to_-1": ["N1–Pb1 2.030 → 2.146", "N2–Pb1 2.030 → 2.146", "N3–Pb1 2.035 → 2.133", "N4–Pb1 2.052 → 2.127", "N2–Si1 1.688 → 1.650", "Si2–N1 1.688 → 1.650"], "columns": "atom | place at x = 0, in Å from the defect's middle | move to x = 1, in Å | moments at x = 0 and 1, in μB | Bader charges likewise", "nearest_atoms": ["Pb1 | 0.00 0.00 0.00 | -0.08 -0.02 0.00 | 0.00 0.28 | 1.86 1.49", "N1 | -0.97 0.42 1.74 | -0.01 0.11 0.13 | 0.00 0.16 | -2.06 -2.15", "N2 | -0.97 0.42 -1.74 | -0.01 0.11 -0.13 | 0.00 0.16 | -2.06 -2.15", "N3 | 1.91 0.69 0.00 | 0.02 0.00 0.00 | 0.00 0.09 | -2.07 -2.16", "N4 | 0.25 -2.04 0.00 | 0.07 -0.07 0.00 | 0.00 0.10 | -2.12 -2.18", "Si1 | 0.00 -0.11 -3.01 | 0.00 0.01 -0.02 | 0.00 0.01 | 3.20 3.20", "Si2 | 0.00 -0.11 3.01 | 0.00 0.01 0.02 | 0.00 0.01 | 3.20 3.20"]}, "curves_in_HSE06": {"columns": "x | Q in u½Å | the cell's energy in eV above its own minimum, of Pb_Si(0) | of Pb_Si(-1). Brackets mark a point that the curve leaves out, as one charge's electrons are changing their state there or before it, and a dash one that wasn't obtained.", "points": ["-1.64 | -2.86 | 2.605 | –", "-1.22 | -2.12 | 1.408 | (3.548)", "-0.81 | -1.41 | 0.610 | 2.450", "-0.41 | -0.71 | 0.149 | 1.488", "0.00 | 0.00 | 0.000 | 0.748", "0.25 | 0.44 | 0.054 | 0.417", "0.50 | 0.87 | 0.211 | 0.184", "0.75 | 1.31 | 0.463 | 0.045", "1.00 | 1.74 | 0.802 | 0.000", "1.44 | 2.51 | 1.585 | 0.134", "1.93 | 3.37 | 2.712 | 0.586", "2.46 | 4.29 | 4.135 | 1.380", "3.05 | 5.32 | 5.882 | 2.573"]}, "host_crystal": {"primitive_cell_Å": ["0.0000 0.0000 -2.9061", "3.8027 -6.5865 0.0000", "-7.6055 0.0000 0.0000"], "supercell_matrix": [[0, 2, 1], [0, 1, -1], [-4, -1, 0]], "nearest_image_Å": 13.2, "means_over_directions_in_r²SCAN": {"optical_permittivity": 4.02, "static_permittivity": 7.75, "mean_longitudinal_optical_phonon_meV": 130}, "masses_of_one_band_and_valley_in_HSE06": {"electron": {"density_of_states": 0.71, "harmonic_mean": 0.47}, "hole": {"density_of_states": 1.0, "harmonic_mean": 0.96}}}, "notes_on_the_results": {"notes_with_values_in_HSE06_unless_they_name_another_method": ["Pb_Si(-1) is never the lowest charge (a negative U), by at least 0.79 eV: 0 and -2 are equal at 3.22 eV from the valence band's edge."]}, "run_times": ["HSE06 relaxation and search for lower electronic states in our DFT code, 3 runs (168 atoms): 16 to 17 s each on one H200.", "HSE06 in our DFT code: both charges' relaxations, the points of both curves, and the searches for lower electronic states (168 atoms): 107 s on one H200.", "HSE06 relaxation of the perfect supercell, and band edges in the primitive cell, in our DFT code (168 atoms): 27 s on one H200.", "HSE06 electron–phonon couplings with the band edges in our DFT code (168 atoms): 75 s on one H200.", "DD-r²SCAN in our DFT code: both charges' relaxations, the points of both curves, and the searches for lower electronic states (168 atoms): 132 s on one H200.", "DD-r²SCAN relaxation of the perfect supercell, and band edges in the primitive cell, in our DFT code (168 atoms): 17 s on one H200.", "HISS in our DFT code: both charges' relaxations, the points of both curves, and the searches for lower electronic states (168 atoms): 145 s on one H200.", "HISS relaxation of the perfect supercell, and band edges in the primitive cell, in our DFT code (168 atoms): 37 s on one H200.", "r²SCAN in our DFT code: both charges' relaxations, the points of both curves, and the searches for lower electronic states (168 atoms): 335 s on 32 vCPUs (Intel Xeon).", "r²SCAN relaxation of the perfect supercell, and band edges in the primitive cell, in our DFT code (168 atoms): 12 s on 32 vCPUs (AMD EPYC)."]}